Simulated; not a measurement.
{"formula": "Ti4ZnC3", "space_group": "P6_3/mmc", "property": "plasma frequency and Fermi velocity", "method": {"name": "r²SCAN", "program": "The DFT code and BoltzTraP2 26.3.1", "known_error": "In our tests on 28 metals, its plasma frequencies missed the measured ones by 13% in the median and were mostly too high, most of all in the magnets Fe and FeSn, at 1.7 and 2.6 times the measured."}, "notes": ["BoltzTraP2 interpolated the bands from 1600 irreducible k-points. The sums over the Fermi surface are at 300 K, without spin–orbit coupling. The plasma frequency is Drude's, unscreened. All electrons are taken to have one mean free path λ, which isn't calculated. Correlations that make electrons heavier are left out."], "values": {"plasma_frequency_eV": 3.26, "rms_fermi_velocity_1e5_m_per_s": 4.41, "resistivity_times_mean_free_path_1e-16_ohm_m2": 21.0, "lowest_plasma_frequency_eV": 1.77, "highest_plasma_frequency_eV": 3.79, "resistivity_times_mean_free_path_along_best_axis_1e-16_ohm_m2": 16.0, "resistivity_times_mean_free_path_along_worst_axis_1e-16_ohm_m2": 55.0}, "structure": {"cell": {"a": 3.069, "c": 23.466}, "sites": [["Ti", "4e", 0, 0, 0.154], ["Ti", "4f", "1/3", "2/3", 0.0513], ["Zn", "2c", "1/3", "2/3", 0.25], ["C", "2a", 0, 0, 0], ["C", "4f", "1/3", "2/3", 0.6088]], "relaxed_in": "r²SCAN", "starting_structure": "a calculated one from the Open Quantum Materials Database"}, "ground_state": {"method": "r²SCAN", "program": "dft", "energy_above_hull_meV_per_atom": 28, "magnetic_order": "none"}, "notes_on_the_results": {"notes": ["The plasma frequency is 3.79 eV in the ab plane and 1.77 along c, with a root mean square of 3.26. On their own k-mesh, these sums have 0.25 states per eV and atom at the Fermi level.", "The resistivity times λ is 16.0 × 10⁻¹⁶ Ω m² in the ab plane and 55.0 along c, with a harmonic mean of 21.0."]}, "run_times": {"this_property": ["r²SCAN single point with band energies, 10 runs (16 atoms, 338 k-points): from 8 s (bands at 54 k-points) to 26 s (bands at 676 k-points) on 16 vCPUs (AMD EPYC), summing to 3.2 min.", "BoltzTraP2, band interpolation and Boltzmann transport, 5 runs (16 atoms, 5 bands): from 3 s (54 irreducible k-points) to 26 s (1,600 irreducible k-points) on 4 vCPUs (AMD EPYC), summing to 46 s.", "Together these used 54 vCPU-minutes."]}}